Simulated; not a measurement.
{"formula": "CaHfO3", "space_group": "Imma", "property": "electric field gradients and quadrupole couplings", "method": {"name": "r²SCAN", "program": "dft", "known_error": "In our tests on 74 crystals, 83 quadrupole couplings of various elements lay typically 10% from the measured ones, and within 25% four times in five, though small ones can be far off."}, "notes": ["The gradients are for atoms at rest. Vzz is the tensor's principal value of largest size. A coupling is the size of eQVzz/h, for the isotope's tabulated quadrupole moment Q (Stone, IAEA, INDC(NDS)-0833, 2021). A site's number counts its element's sites in the structure's order.", "Spin–orbit coupling is left out, which can move the gradients at and beside Hf. In our tests it moved some heavy elements' by next to nothing, and Bi's in Bi₂Se₃ by over half.", "The remaining notes are on the crystal's structure and ground state.", "The gap in r²SCAN is typically 20 to 30% too narrow, by our tests."], "caution": "The crystal's structure or ground state is in some doubt; see the notes after the results.", "structure": {"cell": {"a": 5.72, "b": 7.972, "c": 5.645}, "sites": [["Ca", "4e", 0, 0.25, 0.4762], ["Hf", "4a", 0, 0, 0], ["O", "4e", 0, 0.25, 0.887], ["O", "8g", 0.25, 0.0629, 0.25]], "relaxed_in": "r²SCAN", "starting_structure": "a calculated one from the Alexandria database"}, "values": {"sites": {"Ca": {"Vzz_1e21_V_per_m2": -2.97, "asymmetry": 0.51, "isotope": "43Ca", "quadrupole_coupling_size_MHz": 2.93, "highest_NQR_line_MHz": 0.61}, "Hf": {"Vzz_1e21_V_per_m2": -7.07, "asymmetry": 0.17, "isotope": "177Hf", "quadrupole_coupling_size_MHz": 576, "highest_NQR_line_MHz": 123}, "O1": {"Vzz_1e21_V_per_m2": -0.94, "asymmetry": 0.59, "Vzz_axis": "along c (towards a neighbouring Ca)", "isotope": "17O", "quadrupole_coupling_size_MHz": 0.58, "highest_NQR_line_MHz": 0.164}, "O2": {"Vzz_1e21_V_per_m2": 1.13, "asymmetry": 0.08, "Vzz_axis": "at 80° to its shortest bond (to Hf)", "isotope": "17O", "quadrupole_coupling_size_MHz": 0.701, "highest_NQR_line_MHz": 0.21}}}, "ground_state": {"method": "r²SCAN", "program": "dft", "energy_above_hull_meV_per_atom": 25, "magnetic_order": "none"}, "notes_on_the_results": {"notes": ["By Löwdin's projections, O1's p orbital along the axis of Vzz holds 1.69 electrons, and the two across it 1.67 each on average; O2's p orbital along the axis of Vzz holds 1.67 electrons, and the two across it 1.68 each on average. These counts move charge from anions to cations, so they compare only between sites with like neighbours, and to about 0.03 electron. In our tests an imbalance of under 0.2 electron followed the gradient poorly.", "The remaining notes are on the crystal's structure and ground state.", "The crystal lies 25 meV per atom above another structure of this formula, one from the Materials Project in space group Pnma."]}, "run_times": {"this_property": ["r²SCAN single point with electric field gradients (10 atoms, 300 k-points): 11 s on 4 vCPUs (AMD EPYC).", "r²SCAN single point (10 atoms, 300 k-points): 14 s on 4 vCPUs (AMD EPYC).", "Together these used 1.7 vCPU-minutes."]}}